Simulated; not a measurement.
{"formula": "Tl2AgNpBr8", "space_group": "P2/m", "property": "magnetic ground state among collinear orders", "method": {"name": "r²SCAN+U (U = 1 eV on Np)", "program": "dft", "known_error": "Our tests don't give its error for the magnetic order of a compound of Np or Pu, and it can choose the wrong order, or give one to a crystal that really has none."}, "notes": ["The moments are spins alone, and a site's is that within a sphere whose radius is about 0.4 of its atom's shortest bond.", "The values with spin–orbit coupling rest on a further run, with no atom moved and the spins started along c. All the others leave it out. A small change in an actinide's spin doesn't show that the coupling matters little.", "The polarisation is averaged over about 0.1 eV.", "The moments on neptunium are the spins alone, without the orbital moment, which opposes the spin and is usually as large or larger. The real moments on neptunium, and their order, may be quite different, or they may vanish."], "caution": "Some of these results are doubtful; see the notes after them.", "structure": {"cell": {"a": 6.866, "b": 8.51, "c": 7.317, "beta": 92.09}, "sites": [["Tl", "2i", 0, 0.2301, 0], ["Ag", "1g", 0.5, 0, 0.5], ["Np", "1h", 0.5, 0.5, 0.5], ["Br", "2m", 0.2865, 0, 0.2027], ["Br", "2n", 0.2814, 0.5, 0.1744], ["Br", "4o", 0.2638, 0.2637, 0.637]], "relaxed_in": "r²SCAN+U (U = 1 eV on Np)", "starting_structure": "a calculated one from the Alexandria database"}, "values": {"magnetic_order": "ferromagnetic", "kind_of_order_is_decided_in_this_method": false, "net_moment_μB_per_formula_unit": 3.1, "magnetisation_T": 0.085, "site_moments_μB": {"Np": 3.01}, "spin_polarisation_at_fermi_level_percent": 1, "with_spin_orbit": {"sizes_of_spin_moments_μB": {"Np": 2.86}, "net_spin_moment_μB_per_formula_unit": 3.12}, "without_it_on_the_same_k_points": {"sizes_of_spin_moments_μB": {"Np": 3.02}, "net_spin_moment_μB_per_formula_unit": 3.3}, "list_of_orders": [{"order": "spins opposed in all of the Np–Np pairs at 6.87 Å, all at 7.32 Å and none at 8.51 Å", "energy_meV_per_magnetic_atom": -0.9}, {"order": "parallel spins", "energy_meV_per_magnetic_atom": 0}, {"order": "spins opposed in none of the Np–Np pairs at 6.87 Å, all at 7.32 Å and none at 8.51 Å", "energy_meV_per_magnetic_atom": 0.4}, {"order": "spins opposed in all of the Np–Np pairs at 6.87 Å, none at 7.32 Å and none at 8.51 Å", "energy_meV_per_magnetic_atom": 0.7}]}, "ground_state": {"method": "r²SCAN+U", "program": "dft", "energy_above_hull_meV_per_atom": 81}, "notes_on_the_results": {"notes": ["By their coarse meshes of k-points, the list's energies can be several meV off.", "The magnetic order is undecided, since the lowest states are too close to rank with confidence. One of them has opposed spins and no net moment, and the values are for another.", "No state is clearly lower than this one, of those found from 12 collinear starts. The list's distances and energies, per Np, are from rougher runs with fewer k-points, on the structure relaxed from parallel spins. With the full k-points, and relaxed only where that promised a gain, the best other state lies 0.3 meV per Np lower. That is so slight that parallel spins are shown by convention. The list leaves out further states, from +2.0 up.", "The electrons with a U may settle in several states, and this is the lowest that a search found in this cell.", "The ground state's Fermi level lies about 0.5 eV below a gap of about 0.7 eV, with 1 hole between them for every 12 atoms.", "The crystal comes out as a metal with its U, which suits insulators: a U favours moments, and an order of charges or orbitals that would open a gap can be missed."]}}